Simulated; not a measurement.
{"formula": "Rh2GeAs", "space_group": "P2_1/m", "property": "optical response and colour of a metal", "method": {"name": "r²SCAN", "program": "dft", "known_error": "In our tests on 21 metals, its reflectance near 633 nm missed the measured one by 4 percentage points in the median, but by 19 to 28 in copper, TiN and AuAl₂, and in an earlier test by 38 in VN."}, "notes": ["The spectrum is that of independent particles, without local fields or spin–orbit coupling. The free electrons' damping isn't calculated, but taken as 0.1 eV. The transitions between bands are smeared by 0.1 eV, and their lifetimes, which would smooth peaks and dips, are left out.", "A reflectance is a flat surface's at normal incidence, and the colour is that of its mirror reflection in daylight. They and ε are means over polarisations. The film is free-standing and has that mean ε, and the sunlight is AM1.5G. The sphere is far smaller than the wavelength, and a value for a range is a mean over photon energy.", "The lowest plasmon is taken as the first energy at which ε₁ rises through zero with an ε₂ under 2, or under 5 if that zero is sharp. The strongest peak of energy loss can lie far higher. Over 8 eV ε₁ often grazes zero, so the plasmon can be many eV wide, and another zero could have counted. Its energy hasn't been tested against measurement."], "structure": {"cell": {"a": 5.55, "b": 3.572, "c": 6.191, "beta": 90.26}, "sites": [["Rh", "2e", -0.0016, 0.25, 0.2972], ["Rh", "2e", 0.4997, 0.25, 0.1982], ["Ge", "2e", 0.6884, 0.25, 0.5786], ["As", "2e", 0.1954, 0.25, 0.9155]], "relaxed_in": "r²SCAN", "starting_structure": "a calculated one from the Open Quantum Materials Database"}, "values": {"unscreened_plasma_energy_of_free_electrons_eV": 3.55, "least_unscreened_plasma_energy_over_polarisations_eV": 2.24, "polarisation_of_plasmon_and_onset": "in the direction in which the crystal conducts best", "lowest_plasmon_eV": 20.2, "interband_onset_eV": null, "reflectance_percent": {"450 nm": 48, "550 nm": 54, "633 nm": 52, "650 nm": 51}, "permittivity_at_633_nm": {"ε1": 16, "ε2": 23}, "interband_ε2": {"0.5 eV": 8.3, "0.75 eV": 12, "1 eV": 14, "1.25 eV": 17, "1.5 eV": 18, "2 eV": 24, "3 eV": 17, "5 eV": 13}, "colour_CIELAB": {"L*": 78, "a*": -2, "b*": 4, "C*": 5}, "sunlight_absorbed_by_an_opaque_piece_percent": 50, "daylight_through_a_10_nm_film_percent": 19, "width_of_hyperbolic_range_eV": 0.0, "absorption_of_a_small_sphere_in_water_um2_per_um3": {"400 to 700 nm": 10, "700 to 1350 nm": 3.3}, "mean_interband_ε2_from_800_to_2500_nm": 14}, "ground_state": {"method": "r²SCAN", "program": "dft", "energy_above_hull_meV_per_atom": 9, "magnetic_order": "none"}, "notes_on_the_results": {"notes": ["The free electrons' plasma energy is 3.55 eV (4.8 along b, 3.1 nearly perpendicular to the ab plane and 2.2 at 7° from a). The plasmon is given for light polarised in the direction in which the crystal conducts best. That polarisation's ε₁ first rises through zero at 0.83 eV, but with an ε₂ of 16 that is too damped to count as a plasmon. The lowest zero that is sharp, or has little loss, is the plasmon at 20.20 eV.", "Up to 8 eV, the mean ε₂ of the transitions between bands has a local peak of 25 at 2.1 eV. For light polarised in the direction in which the crystal conducts best, the ε₂ of the transitions between bands is already over 1 at 0.3 eV, the lowest energy that is looked at, so no onset is given. A clear window, in which it stays under 1 just above the plasmon, is looked for only where the plasmon lies under 5 eV.", "At 633 nm, depending on the polarisation, the reflectance runs from 46 to 55%, a contrast of 9 points.", "The absorption of a small sphere of it in water has no strong, clear peak between 0.5 and 5 eV, but rises to 37 μm² per μm³ by 5 eV. The sphere's plasmon needs ε₁ near −3.5 and a small ε₂.", "From 4.59 eV to 5.65 eV, ε₁ is negative for one polarisation and positive for another, and that is the widest of several such stretches. But to count as hyperbolic it has to be larger in size than ε₂ in both, and no such range is 0.05 eV wide. Within that stretch it comes nearest at 4.84 eV, where ε is −1.3 + 13i at 24° from a and 2.7 + 12i along b.", "The remaining notes are on the crystal's structure and ground state.", "The crystal lies 9 meV per atom above another structure of this formula, one from OQMD in space group Pmc2_1."]}, "run_times": {"this_property": ["r²SCAN single point with independent-particle optics (8 atoms, 480 k-points, 240-point k-mesh for the optics, 122 bands, k·p interpolation between the k-points): 2.5 min on 4 vCPUs (Intel Xeon)."]}}